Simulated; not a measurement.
{"formula": "BaPtGa4", "space_group": "Cmcm", "property": "electric field gradients and quadrupole couplings", "method": {"name": "r²SCAN", "program": "dft", "known_error": "These runs use's own PAW data, which differ from the ground state's."}, "notes": ["The gradients are for atoms at rest. Vzz is the tensor's principal value of largest size. A coupling is the size of eQVzz/h, for the isotope's tabulated quadrupole moment Q (Stone, IAEA, INDC(NDS)-0833, 2021). A site's number counts its element's sites in the structure's order.", "Spin–orbit coupling is left out, which can move the gradients at and beside Pt. In our tests it moved some heavy elements' by next to nothing, and Bi's in Bi₂Se₃ by over half.", "We haven't compared a gradient at Pt with measurement, so the known error doesn't cover it."], "caution": "Some of these results are doubtful; see the notes after them.", "structure": {"cell": {"a": 4.417, "b": 16.788, "c": 6.863}, "sites": [["Ba", "4c", 0, 0.3824, 0.25], ["Pt", "4c", 0, 0.7192, 0.25], ["Ga", "4a", 0, 0, 0], ["Ga", "4c", 0, 0.5718, 0.25], ["Ga", "8f", 0, 0.1903, 0.0553]], "relaxed_in": "r²SCAN", "starting_structure": "a calculated one from the Alexandria database"}, "values": {"sites": {"Ba": {"Vzz_1e21_V_per_m2": 5.75, "asymmetry": 0.47, "isotope": "137Ba", "quadrupole_coupling_size_MHz": 32.8, "highest_NQR_line_MHz": 17.0}, "Pt": {"Vzz_1e21_V_per_m2": -4.3, "asymmetry": 0.59, "Vzz_axis": "along a"}, "Ga1": {"Vzz_1e21_V_per_m2": -3.97, "asymmetry": 0.85, "isotope": "69Ga", "quadrupole_coupling_size_MHz": 16.4, "highest_NQR_line_MHz": 9.16}, "Ga2": {"Vzz_1e21_V_per_m2": -11.3, "asymmetry": 0.26, "isotope": "69Ga", "quadrupole_coupling_size_MHz": 46.6, "highest_NQR_line_MHz": 23.6}, "Ga3": {"Vzz_1e21_V_per_m2": 7.37, "asymmetry": 0.48, "isotope": "69Ga", "quadrupole_coupling_size_MHz": 30.5, "highest_NQR_line_MHz": 15.8}}}, "ground_state": {"method": "r²SCAN", "program": "dft", "energy_above_hull_meV_per_atom": 116, "magnetic_order": "none"}, "notes_on_the_results": {"notes": ["At Pt, a coarser mesh of k-points changes the gradient by 9%.", "By Löwdin's projections in the DFT code, Pt's d orbitals hold 8.95 electrons, and dxy + dx²−y² − (dxz + dyz)/2 − dz² is 0.00, with z along the axis of Vzz. These counts move charge from anions to cations, so they compare only between sites with like neighbours, and to about 0.03 electron. A positive imbalance makes Vzz more positive, but uneven p orbitals, which aren't counted, often outweigh it.", "The gradient at Pt is what is left of large parts that cancel.", "At Ba, Ga1, Ga2 and Ga3, a coarser mesh of k-points may change the gradient by up to a quarter, or by 0.04 × 10²¹ V/m² where it is small.", "Where the asymmetry is near 1, Vzz's sign and axis say little."]}, "run_times": {"this_property": ["r²SCAN single point with electric field gradients (12 atoms, 756 k-points): 1.8 min on 4 vCPUs (Intel Xeon).", "r²SCAN single point with electric field gradients on a coarser k-mesh as a check (12 atoms, 360 k-points): 35 s on 4 vCPUs (Intel Xeon).", "r²SCAN single point (12 atoms, 360 k-points): 29 s on 16 vCPUs (Intel Xeon).", "Together these used 17 vCPU-minutes."]}}